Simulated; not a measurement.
{"formula": "Ag2MgSnSe4", "space_group": "I-4", "property": "refractive index and optical absorption", "method": {"name": "r²SCAN+rVV10 by independent particles, moved to HSE06's gap, without excitons, local fields, phonons or spin–orbit coupling", "program": "dft", "known_error": "In our tests on 54 crystals with direct gaps over 1.2 eV, it missed the refractive index measured below the gap by 3% on average, while Abbe numbers were about a quarter too high, and absorption near the edge was often only half the measured."}, "notes": ["The onsets share the error of HSE06's gap. In our tests on 80 compounds of Cu or Ag, HSE06 missed the measured gap by 0.35 eV on average, and was usually too narrow.", "The remaining notes are on the crystal's structure and ground state.", "r²SCAN+rVV10 puts Cu's and Ag's filled d levels too high, so such a compound's gap is typically 0.6 to 1.1 eV too narrow, and can close."], "caution": "Some of these results are doubtful; see the notes after them.", "values": {"refractive_index_at_long_wavelengths": 2.63, "electronic_permittivity": 6.93, "refractive_index_at_589_nm": 2.96, "refractive_index_at_589_nm_by_polarisation": {"across c": 2.99, "along c": 2.89}, "birefringence_at_long_wavelengths": 0.014, "birefringence_at_589_nm": 0.101, "abbe_number": null, "onset_of_direct_absorption_at_1_per_μm_eV": 1.44, "onset_above_band_gap_eV": 0.13, "onset_of_direct_absorption_at_10_per_μm_eV": 2.34, "direct_absorption_at_589_nm_per_μm": 6.9, "efficiency_of_an_ideal_solar_cell_0.5_μm_thick_by_direct_absorption_percent": 30.2}, "structure": {"cell": {"a": 6.074, "c": 11.695}, "sites": [["Ag", "2a", 0, 0, 0], ["Ag", "2c", 0, 0.5, 0.25], ["Mg", "2b", 0, 0, 0.5], ["Sn", "2d", 0, 0.5, 0.75], ["Se", "8g", 0.2378, 0.2527, 0.6245]], "relaxed_in": "r²SCAN+rVV10", "starting_structure": "a calculated one from the Alexandria database"}, "ground_state": {"method": "r²SCAN+rVV10", "program": "dft", "energy_above_hull_meV_per_atom": 19, "magnetic_order": "none"}, "notes_on_the_results": {"notes": ["Every transition is moved up by 0.57 eV, which makes the least direct gap 1.31 eV, as in HSE06. That is also its band gap.", "The transition across r²SCAN+rVV10's least direct gap, at Γ, is allowed: its Kane energy 2|p|²/m is 2.0 eV, as a mean over polarisations (0.00 across c and 5.9 along c).", "Some polarisation reaches 1 per μm at 1.32 eV, and at 1.50 eV all of them do, a spread of 0.18 eV. By axis, it is first reached at 1.50 eV across c and 1.32 eV along c.", "Up to 8 eV, the mean ε₂, smoothed, has peaks of 6.5 at 2.7 eV, 6.4 at 4.5 eV, 7.2 at 5.1 eV and 8.2 at 6.7 eV.", "Light of 589 nm lies above the direct gap, so the index there is the real part of a complex one, which we haven't tested and which can change fast with the wavelength. The mean index rises by 0.3923 from 656 to 486 nm, for an Abbe number of 5.0, which doesn't count, since the crystal absorbs at or near those wavelengths.", "Sunlight (AM1.5G) offers 35.7 mA/cm² above the band gap of 1.31 eV, of which a film 500 nm thick on a mirror, with no reflection at its front, absorbs 32.5. With only the radiative loss of a perfect absorber with that gap, a film's efficiency would be 30.2%.", "Spin–orbit coupling, which is left out, narrows the least direct gap by 0.06 eV, and may move the onsets by as much."]}, "run_times": {"this_property": ["HSE06 single point (8 atoms, 75 k-points): 1.8 min on 16 vCPUs (Intel Xeon).", "r²SCAN+rVV10 single point with independent-particle optics, 2 runs (8 atoms, 144 k-points): 29 s (1 k-point for the optics, 13 empty bands) and 4.2 min (40 empty bands) on 4 vCPUs (AMD EPYC).", "Together these used 47 vCPU-minutes."]}}